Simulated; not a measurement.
{"formula": "C12H12Cl4CuN2", "space_group": "P-1", "property": "effective masses", "method": {"name": "r²SCAN+rVV10 without spin–orbit coupling or phonons, as the bare bands' conductivity masses, averaged over each edge's carriers at 300 K", "program": "The DFT code and BoltzTraP2 26.3.1"}, "notes": ["A carrier's mass is the harmonic mean over directions.", "The distance to the next band is the least at one k-point, among the states within 0.1 eV of the edge.", "The moments are held in their order, which a real crystal may have lost at 300 K. Another order, even of nearly the same energy, can halve or double a heavy mass.", "Values are capped at 50 mₑ. A heavier mass is only rough, and the interpolation's noise can make it far too light.", "The remaining notes are on the crystal's structure and ground state.", "r²SCAN binds monovalent Cu in halides too weakly against divalent Cu and the metal, by 0.3 to 0.5 eV for each Cu atom in our tests against measurement. So it makes the real CuCl, CuBr and CuI unstable, and halides with less Cu too stable.", "Without a U, the gap in r²SCAN+rVV10 of a compound with moments on an open d shell can be several times too narrow.", "r²SCAN+rVV10 can choose the wrong magnetic order, or give one to a crystal that really has none."], "caution": "Some of these results are doubtful; see the notes after them.", "values": {"electron_mass_mₑ": 8.6, "electron_masses_by_direction_mₑ": {"at 21° from b": 3.7, "at 23° from the normal to the bc plane": 18, "at 16° from c": 39}, "electron_density_of_states_mass_mₑ": 6.2, "effective_density_of_conduction_states_at_300_K_per_cm3": 3.8e+20, "distance_to_the_next_conduction_band_of_its_spin_eV": 0.0, "hole_mass_mₑ": "over 50", "hole_masses_by_direction_mₑ": {"at 12° from [11−1]": "over 50", "across that direction": "over 50"}, "hole_density_of_states_mass_mₑ": 16, "effective_density_of_valence_states_at_300_K_per_cm3": 1.6e+21, "distance_to_the_next_valence_band_of_its_spin_eV": 0.66}, "structure": {"cell": {"a": 6.703, "b": 7.12, "c": 8.047, "alpha": 70.63, "beta": 73.48, "gamma": 78.43}, "sites": [["N", "2i", 0.2149, 0.5368, 0.7279], ["H", "2i", 0.1251, 0.7196, 0.4947], ["H", "2i", 0.1587, 0.6491, 0.7896], ["H", "2i", 0.2593, 0.4561, 0.3352], ["H", "2i", 0.3136, 0.3517, 0.9547], ["H", "2i", 0.4261, 0.1352, 0.3299], ["H", "2i", 0.4601, 0.0733, 0.8167], ["Cu", "1a", 0, 0, 0], ["C", "2i", 0.1967, 0.5719, 0.5582], ["C", "2i", 0.272, 0.4245, 0.4734], ["C", "2i", 0.3055, 0.3624, 0.8198], ["C", "2i", 0.3679, 0.2391, 0.5633], ["C", "2i", 0.3836, 0.2103, 0.7409], ["C", "2i", 0.4498, 0.0908, 0.4663], ["Cl", "2i", 0.0755, 0.0576, 0.2372], ["Cl", "2i", 0.2404, 0.723, 0.0262]], "relaxed_in": "r²SCAN+rVV10", "starting_structure": "a measured one from the Crystallography Open Database"}, "ground_state": {"method": "r²SCAN+rVV10", "program": "dft", "energy_above_hull_meV_per_atom": 183, "magnetic_order": "antiferromagnetic"}, "notes_on_the_results": {"notes": ["Holes: 540 mₑ at 12° from [11−1] and 160 across that direction, with a harmonic mean of 210. Their density-of-states mass, with all bands and valleys, is 16.1 mₑ. At the edge's own wavevector, the next band of its spin lies 0.66 eV lower. Among the states within 0.1 eV of the edge, that vertical distance is no smaller.", "The gap of these bands, 1.30 eV, is well under HSE06's, 2.39, but HSE06 can overstate the gaps of such compounds, so either may be the nearer.", "The magnetic cell is twice as large as the crystal's primitive cell. That folds the bands, so the next band can be the same one, brought from another wavevector."], "on_the_method": {"known_error": "We have no test on magnets or on crystals of molecules or on bands as narrow as its electrons' and holes', whose masses depend strongly on the functional, and whose real carriers often hop as small polarons."}}, "run_times": {"this_property": ["r²SCAN+rVV10 single point with band energies, 6 runs (62 atoms, 72 k-points, spin-polarised): from 74 s (bands at 43 k-points) to 3.2 min (bands at 320 k-points) on 16 vCPUs, summing to 14 min.", "BoltzTraP2, band interpolation and Boltzmann transport (62 atoms, 8 bands, 596 irreducible k-points): 22 s on 4 vCPUs (AMD EPYC).", "Together these used 3.7 vCPU-hours."]}}